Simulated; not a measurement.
{"formula": "HfZrTiNiPd3As4", "space_group": "Pm", "property": "Bader charges", "method": {"name": "r²SCAN, with Bader's analysis of the density", "program": "our DFT code", "known_error": "In our tests on over 100 crystals, our DFT code's and VASP's mean charges of an element differed by 0.01 e in the median, and by about 0.3 e at most, in perchlorates, where our DFT code's match a calculation with all the electrons."}, "notes": ["Sites are numbered by element in the order of the structure's list, and are given only where an element's atoms differ by 0.05 e or more.", "A Bader charge is not an oxidation state: in a salt it's usually smaller, and in an alloy it also counts how the atoms share the space.", "Our own script averages the atoms' charges, and gives any maximum of the density on a bond between two like atoms of a non-metal or metalloid to those atoms.", "Electrons between the atoms, as in an electride, count as an atom's unless the density has a maximum there.", "The values leave out spin–orbit coupling."], "values": {"mean_charges_e": {"Hf": 1.7, "Zr": 1.73, "Ti": 1.44, "Ni": -0.16, "Pd": -0.47, "As": -0.82}, "charges_of_unlike_sites_e": {"Pd1": -0.42, "Pd2": -0.47, "Pd3": -0.52, "As1": -0.65, "As2": -0.73, "As3": -1.12, "As4": -0.8}, "mean_basin_volumes_Å3": {"Hf": 13.5, "Zr": 13.7, "Ti": 10.6, "Ni": 12.8, "Pd": 18.2, "As": 20.7}}, "structure": {"cell": {"a": 6.458, "b": 3.849, "c": 7.562, "beta": 90.14}, "sites": [["Hf", "1a", 0, 0, 0], ["Zr", "1b", 0.083, 0.5, 0.383], ["Ti", "1a", 0.5034, 0, 0.8778], ["Ni", "1b", 0.1696, 0.5, 0.7519], ["Pd", "1a", 0.3924, 0, 0.2658], ["Pd", "1a", 0.9106, 0, 0.6349], ["Pd", "1b", 0.6878, 0.5, 0.1311], ["As", "1a", 0.3111, 0, 0.5916], ["As", "1a", 0.7892, 0, 0.3213], ["As", "1b", 0.2908, 0.5, 0.0493], ["As", "1b", 0.7685, 0.5, 0.8064]], "relaxed_in": "r²SCAN", "starting_structure": "a calculated one from the Open Quantum Materials Database"}, "ground_state": {"method": "r²SCAN", "program": "our DFT code", "energy_above_hull_meV_per_atom": 17, "magnetic_order": "none"}, "run_times": {"this_property": ["Our DFT code, r²SCAN single point with Bader charges (11 atoms, 448 k-points): 34 s on 16 vCPUs (Intel Xeon)."]}}